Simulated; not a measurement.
{"formula": "MnFeCo2Ga4", "space_group": "C2/m", "property": "altermagnetism and spin splitting", "method": {"name": "r²SCAN", "program": "dft", "known_error": "Its classing of a given order agreed with a second analysis for all 137 antiferromagnets in our tests, so it is as sure as the calculated order and structure."}, "notes": ["These values belong to the calculated collinear order, which may well not be the real one, and another order would have others.", "In the calculated order, spins are parallel out to 2.69 Å, and opposed in all of the Co–Mn pairs at 3.59 Å and in none of the Co–Co pairs at 3.65 Å. The real crystal's pattern can be another.", "The remaining notes are on the crystal's structure and ground state.", "r²SCAN puts the magnetic metals Cr, Fe and Co too low in energy beside many of their compounds, so one that has been made can seem unstable, most of all where that element is among its competing phases.", "r²SCAN can give a metal moments that are too large, or that the real one lacks, and can choose the wrong order."], "caution": "The crystal's structure or ground state is in some doubt; see the notes after the results.", "structure": {"cell": {"a": 8.17, "b": 3.759, "c": 7.507, "beta": 117.43}, "sites": [["Mn", "2a", 0, 0, 0], ["Fe", "2c", 0, 0, 0.5], ["Co", "4i", 0.4954, 0, 0.2548], ["Ga", "4i", 0.248, 0, 0.3763], ["Ga", "4i", 0.2515, 0, 0.8733]], "relaxed_in": "r²SCAN", "starting_structure": "a calculated one from the Alexandria database"}, "values": {"is_altermagnet": false, "largest_spin_moment_within_a_sphere_μB": 3.38}, "ground_state": {"method": "r²SCAN", "program": "dft", "energy_above_hull_meV_per_atom": 92, "magnetic_order": "antiferromagnetic"}, "notes_on_the_results": {"notes": ["It isn't an altermagnet, since a translation takes one spin's atoms to the other's, which makes the two spins' bands the same at every k-point. None of the orders that were searched is one.", "The remaining notes are on the crystal's structure and ground state.", "The crystal's relaxation began in space group R-3m with 8 atoms in the primitive cell, and didn't keep that symmetry.", "Against the structure on which the magnetic orders were first compared, the lowest one's relaxation strains the crystal by up to 18.5% and shifts atoms by up to 0.06 Å."]}}